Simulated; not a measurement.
{"formula": "TlSrUBr6", "space_group": "P-31c", "property": "magnetic ground state among collinear orders", "method": {"name": "r²SCAN+U (U = 1 eV on uranium)", "program": "dft", "known_error": "On oxides and halides of Ce and uranium we have tested it on only two measured magnets, which are too few to give its error."}, "notes": ["The moments are spins alone, and a site's is that within a sphere whose radius is about 0.4 of its atom's shortest bond.", "The values with spin–orbit coupling rest on a further run, with no atom moved and the spins started along c. All the others leave it out. A small change in an actinide's spin doesn't show that the coupling matters little.", "The moments on uranium are the spins alone, without the orbital moment, which opposes the spin and is usually as large or larger. The real moments on uranium, and their order, may be quite different, or they may vanish.", "In our tests on UO₂, CeO₂ and CeF₃, the gap in r²SCAN+U was about 1 to 3 eV too narrow (against the measured gaps in Chen and Kaltsoyannis, J. Phys. Chem. C 126, 11426, 2022; Lukens et al., Chemical Science, 2023; and Itoh et al., Journal of Luminescence, 2009).", "With spin–orbit coupling a gap in r²SCAN+U is usually too narrow, so it needn't be nearer the real one than the gap without."], "caution": "Some of these results are doubtful; see the notes after them.", "structure": {"cell": {"a": 7.793, "c": 13.813}, "sites": [["Tl", "2b", 0, 0, 0], ["Sr", "2c", "1/3", "2/3", 0.25], ["U", "2d", "2/3", "1/3", 0.25], ["Br", "12i", 0.012, 0.3693, 0.6298]], "relaxed_in": "r²SCAN+U (U = 1 eV on uranium)", "starting_structure": "a calculated one from the Alexandria database"}, "values": {"magnetic_order": "ferromagnetic", "kind_of_order_is_decided_in_this_method": false, "net_moment_μB_per_formula_unit": 3.0, "magnetisation_T": 0.096, "site_moments_μB": {"U": 2.79}, "with_spin_orbit": {"sizes_of_spin_moments_μB": {"U": 2.68}, "net_spin_moment_μB_per_formula_unit": 2.9}, "without_it_on_the_same_k_points": {"sizes_of_spin_moments_μB": {"U": 2.79}, "net_spin_moment_μB_per_formula_unit": 3.0}, "list_of_orders": [{"order": "parallel spins", "energy_meV_per_magnetic_atom": 0}, {"order": "spins opposed in none of the U–U pairs at 7.79 Å and half at 8.24 Å", "energy_meV_per_magnetic_atom": 0.0}, {"order": "spins opposed in none of the U–U pairs at 7.79 Å and all at 8.24 Å", "energy_meV_per_magnetic_atom": 0.0}, {"order": "spins opposed in 2/3 of the U–U pairs at 7.79 Å and 1/3 at 8.24 Å", "energy_meV_per_magnetic_atom": 0.1}]}, "ground_state": {"method": "r²SCAN+U", "program": "dft", "energy_above_hull_meV_per_atom": 38}, "notes_on_the_results": {"notes": ["By their coarse meshes of k-points, the list's energies can be several meV off.", "The magnetic order is undecided, since the lowest states are too close to rank with confidence. One of them has opposed spins and no net moment, and the values are for another. The spins lie 7.8 Å or more apart and hardly couple, so they would be paramagnetic at all but the lowest temperatures.", "This is the lowest state found from seven collinear starts. The list's distances and energies, per U, are from rougher runs with fewer k-points, on the structure relaxed from parallel spins. The gap depends on the order: in r²SCAN+U and on the same k-points, another state, with opposed spins and no net moment, has a gap that is 0.08 eV wider. The list leaves out further states, from +0.1 up.", "The electrons with a U may settle in several states, and this is the lowest that a search found in this cell. A run that starts from free atoms' orbitals, with high parallel spins, ends instead in a metal. That lies 82 meV per atom above the lowest state that a search of the orbitals finds, with both on a starting guess that a learned potential had relaxed and DFT hadn't."]}}